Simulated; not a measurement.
{"formula": "CH5B9Br5Cs", "space_group": "P4/nmm", "property": "electric field gradients and quadrupole couplings", "method": {"name": "r²SCAN+rVV10", "program": "dft", "known_error": "In our tests on 74 crystals, 83 quadrupole couplings of various elements lay typically 10% from the measured ones, and within 25% four times in five, though small ones can be far off."}, "notes": ["The gradients are for atoms at rest. Vzz is the tensor's principal value of largest size. A coupling is the size of eQVzz/h, for the isotope's tabulated quadrupole moment Q (Stone, IAEA, INDC(NDS)-0833, 2021). A site's number counts its element's sites in the structure's order.", "Our tests had no ²H. Where water or a CH₃, NH₃ or NH₄ group turns, a measured coupling is an average, and can be far smaller.", "The remaining notes are on the crystal's structure and ground state.", "The gap in r²SCAN+rVV10 is typically 20 to 30% too narrow, by our tests."], "caution": "Some of these results are doubtful; see the notes after them.", "values": {"sites": {"Cs": {"Vzz_1e21_V_per_m2": -0.54, "asymmetry": 0.0, "isotope": "133Cs", "quadrupole_coupling_size_MHz": 0.045, "highest_NQR_line_MHz": 0.01}, "B1": {"Vzz_1e21_V_per_m2": 1.06, "asymmetry": 0.0, "isotope": "11B", "quadrupole_coupling_size_MHz": 1.04, "highest_NQR_line_MHz": 0.519}, "B2": {"Vzz_1e21_V_per_m2": 1.48, "asymmetry": 0.92, "isotope": "11B", "quadrupole_coupling_size_MHz": 1.45, "highest_NQR_line_MHz": 0.82}, "B3": {"Vzz_1e21_V_per_m2": -1.47, "asymmetry": 0.3, "isotope": "11B", "quadrupole_coupling_size_MHz": 1.44, "highest_NQR_line_MHz": 0.733}, "C": {"Vzz_1e21_V_per_m2": -0.29, "asymmetry": 0.0}, "H1": {"Vzz_1e21_V_per_m2": 3.03, "asymmetry": 0.0, "isotope": "2H", "quadrupole_coupling_size_MHz": 0.209, "highest_NQR_line_MHz": 0.157}, "H2": {"Vzz_1e21_V_per_m2": 2.04, "asymmetry": 0.02, "isotope": "2H", "quadrupole_coupling_size_MHz": 0.141, "highest_NQR_line_MHz": 0.107}, "Br1": {"Vzz_1e21_V_per_m2": 47.1, "asymmetry": 0.0, "Vzz_axis": "along c (towards a neighbouring B)", "isotope": "79Br", "quadrupole_coupling_size_MHz": 352, "highest_NQR_line_MHz": 176}, "Br2": {"Vzz_1e21_V_per_m2": 49.2, "asymmetry": 0.17, "Vzz_axis": "towards a neighbouring B", "isotope": "79Br", "quadrupole_coupling_size_MHz": 368, "highest_NQR_line_MHz": 185}}}, "structure": {"origin_choice": 2, "cell": {"a": 8.376, "c": 10.393}, "sites": [["Cs", "2a", 0.75, 0.25, 0], ["B", "2c", 0.25, 0.25, 0.1943], ["B", "8i", 0.25, 0.0943, 0.4428], ["B", "8j", 0.1407, 0.1407, 0.2979], ["C", "2c", 0.25, 0.25, 0.5313], ["H", "2c", 0.25, 0.25, 0.6348], ["H", "8i", 0.25, 0.5356, 0.4875], ["Br", "2c", 0.25, 0.25, 0.0078], ["Br", "8j", 0.0134, 0.0134, 0.773]], "relaxed_in": "r²SCAN+rVV10", "starting_structure": "a measured one from the Crystallography Open Database"}, "ground_state": {"method": "r²SCAN+rVV10", "program": "dft", "energy_above_hull_meV_per_atom": 52, "magnetic_order": "none"}, "notes_on_the_results": {"notes": ["By Löwdin's projections, Br1's p orbital along the axis of Vzz holds 1.40 electrons, and the two across it 1.88 each on average; Br2's p orbital along the axis of Vzz holds 1.39 electrons, and the two across it 1.89 each on average. These counts move charge from anions to cations, so they compare only between sites with like neighbours, and to about 0.03 electron. In our tests such counts followed large changes of a gradient, but not always those of about 10%.", "Where the asymmetry is near 1, Vzz's sign and axis say little."]}, "run_times": {"this_property": ["r²SCAN+rVV10 single point with electric field gradients (42 atoms, 64 k-points): 12 s on 16 vCPUs (AMD EPYC).", "r²SCAN+rVV10 single point (42 atoms, 64 k-points): 17 s on 16 vCPUs (AMD EPYC).", "Together these used 7.7 vCPU-minutes."]}}